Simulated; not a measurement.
{"formula": "Sr3YCo2O8", "space_group": "Pm", "property": "relaxed structure and formation energy", "method": {"name": "r²SCAN+U (U = 2.3 eV on Co)", "program": "dft", "known_error": "On oxides and halides with a U in our tests, it missed measured formation enthalpies by 0.03 eV per atom and volumes by 1% on average. Its competing phases and elements may have used any of our builds. Put on one zero, their energies agreed within 0.13 meV per atom in nine of ten, but about one magnetic run in fifty ended in another state."}, "notes": ["A learned potential took the relaxation's first steps, and DFT finished it. No distortion of lower symmetry was looked for, except any that an order of spins or orbitals brings, so the crystal may be unstable against one.", "The hull is built from a list of measured and predicted phases of these elements, in the same method. Most of those were relaxed by a learned potential and then loosely by DFT, which in a few left the potential's cell as it was.", "The energies of the metals with a U, and of O₂, F₂ and Cl₂, each have a shift that is fitted to measured formation enthalpies.", "The states at the Fermi level are averaged over about 0.1 eV.", "A label such as Sr1 counts that element's sites, in the structure's order.", "The formation energy is relative to fcc Sr (ferromagnetic in r²SCAN, unlike the real metal; the moments lower that metal by about 8 meV per Sr atom), hcp Y (ferromagnetic in r²SCAN, unlike the real metal; the moments lower that metal by about 40 meV per Y atom), Co's fitted energy and O₂'s fitted energy.", "r²SCAN+U can choose the wrong magnetic order, or give one to a crystal that really has none.", "With a U, an order of the d orbitals can distort a crystal far more than it really does."], "caution": "Some of these results are doubtful; see the notes after them.", "structure": {"cell": {"a": 5.386, "b": 5.372, "c": 6.627, "beta": 113.9}, "sites": [["Sr", "1a", 0, 0, 0], ["Sr", "1a", 0.2822, 0, 0.5716], ["Sr", "1b", 0.4915, 0.5, 0.9934], ["Y", "1b", 0.7935, 0.5, 0.5502], ["Co", "1a", 0.6388, 0, 0.2837], ["Co", "1b", 0.1378, 0.5, 0.2799], ["O", "1a", 0.4758, 0, 0.9717], ["O", "1a", 0.8072, 0, 0.601], ["O", "1b", 0.2627, 0.5, 0.5971], ["O", "1b", 0.9675, 0.5, 0.9298], ["O", "2c", 0.4087, 0.2607, 0.3044], ["O", "2c", 0.8847, 0.2572, 0.2849]], "relaxed_in": "r²SCAN+U (U = 2.3 eV on Co)", "before_relaxation": {"source": "a calculated one from the Materials Project", "space_group": "Amm2", "cell": {"a": 5.373, "b": 5.411, "c": 12.427}, "sites": [["Sr", "2a", 0, 0, 0], ["Sr", "2a", 0, 0, 0.2879], ["Sr", "2b", 0.5, 0, 0.498], ["Y", "2b", 0.5, 0, 0.778], ["Co", "2a", 0, 0, 0.6431], ["Co", "2b", 0.5, 0, 0.145], ["O", "2a", 0, 0, 0.4898], ["O", "2a", 0, 0, 0.8007], ["O", "2b", 0.5, 0, 0.3056], ["O", "2b", 0.5, 0, 0.9588], ["O", "8f", 0.2563, 0.2406, 0.6484]]}}, "values": {"formation_energy_eV_per_atom": -2.497, "energy_above_hull_meV_per_atom": 39, "band_gap_eV": 0.0, "states_at_fermi_level_per_eV_per_atom": 0.06, "unenhanced_sommerfeld_coefficient_mJ_per_K2_per_mol_of_atoms": 0.13, "density_g_per_cm3": 5.66, "volume_Å3_per_atom": 12.52, "magnetic_order": "ferromagnetic", "kind_of_order_is_decided_in_this_method": false, "net_moment_μB_per_formula_unit": 3.0, "dimensions_of_bonding": 3, "is_polar": true, "nearest_neighbours_Å": {"Co–O": 1.89, "Y–O": 2.3, "Sr–O": 2.41}, "neighbours": {"Sr1": "9 O at 2.42 to 2.75 Å", "Sr2 and Sr3": "9 O at 2.41 to 2.76 Å", "Y": "9 O at 2.30 to 3.00 Å", "Co1": "6 O (1 at 1.89, 4 at 1.91 and 1 at 1.92 Å) [CoO₆ octahedron, angles 86 to 94°]", "Co2": "6 O (4 at 1.90, 1 at 1.93 and 1 at 2.12 Å) [CoO₆ octahedron, uneven bonds, angles 85 to 94°]", "O1": "1 Co at 1.89 Å and 5 Sr at 2.42 to 2.75 Å", "O2": "1 Co at 1.92 Å, 3 Sr (1 at 2.42, 1 at 2.64 and 1 at 2.75 Å) and 2 Y at 2.70 Å", "O3": "1 Co at 1.93 Å, 3 Sr (1 at 2.41 and 2 at 2.70 Å) and 2 Y at 2.42 and 3.00 Å", "O4": "1 Co at 2.12 Å, 1 Y at 2.30 Å and 4 Sr (1 at 2.68, 2 at 2.72 and 1 at 2.76 Å)", "O5 and O6": "2 Co at 1.90 to 1.91 Å (171 to 177° apart), 1 Y at 2.39 to 2.42 Å and 3 Sr at 2.56 to 2.70 Å"}, "shortest_distances_of_other_pairs_Å": {"Y–Co": 3.06, "Sr–Co": 3.18, "Sr–Y": 3.38, "Sr–Sr": 3.46, "Co–Co": 3.8}, "lowest_mixture_of_other_formulas": [{"formula": "Sr6Co5O15", "space_group": "R3", "share_of_atoms": 0.619, "formation_energy_eV_per_atom": -2.112, "structure_is_from": "the Materials Project"}, {"formula": "Sr3YCoO6", "space_group": "R-3c", "share_of_atoms": 0.262, "formation_energy_eV_per_atom": -2.894, "structure_is_by_analogy": true}, {"formula": "Y2O3", "space_group": "Ia-3", "share_of_atoms": 0.119, "formation_energy_eV_per_atom": -3.96, "structure_is_from": "the Materials Project"}], "energy_above_that_mixture_meV_per_atom": 39}, "notes_on_the_results": {"notes": ["The crystal's relaxation began in space group Amm2 with 14 atoms in the primitive cell, and didn't keep that symmetry.", "Through its 9 O, Sr1 shares faces with 5 Sr and 4 Co, edges with 2 Sr and 2 Y, and corners with 4 Sr, 4 Y and 1 Co. Through its 9 O, Sr2 shares faces with 1 Sr, 4 Y and 4 Co, edges with 4 Sr, and corners with 8 Sr and 1 Co. Through its 9 O, Sr3 shares faces with 4 Sr, 1 Y and 4 Co, edges with 2 Sr and 2 Y, and corners with 8 Sr and 1 Co. Through its 9 O, Y shares faces with 5 Sr and 4 Co, edges with 4 Sr, and corners with 4 Sr, 4 Y and 1 Co. Through its 6 O, Co1 shares faces with 6 Sr and 2 Y, and corners with 2 Sr and 4 Co (Co–O–Co 171 to 177°). Through its 6 O, Co2 shares faces with 6 Sr and 2 Y, and corners with 1 Sr, 1 Y and 4 Co (Co–O–Co 171 to 177°).", "Another structure of this formula, one from the Materials Project in space group P1, lies 8 meV per atom below the crystal. That structure has a formation energy of −2.506 eV per atom and 12.7 Å³ per atom, and is listed with 14 atoms in its primitive cell. On its own mesh of k-points, that structure's gap is 1.0 eV in r²SCAN+U (a full calculation may find another magnetic order, and a gap that differs by about 1 eV).", "The magnetic order is undecided, since the lowest states are too close to rank with confidence.", "Occupations of the d shells' natural orbitals, out of 1 for each spin, with U = 2.3 eV on Co: Co1, majority 1.00 × 3, 0.76, 0.64 and minority 0.99 × 2, 0.33, 0.24, 0.15; Co2, majority 1.00 × 3, 0.78, 0.70 and minority 0.99 × 2, 0.27, 0.26, 0.14.", "The electrons with a U may settle in several states, and this is the lowest that a search found in this cell. The orbitals with a U have less symmetry than the starting structure, and the atoms were free to follow.", "The crystal comes out as a metal with its U, which suits insulators: a U favours moments, and an order of charges or orbitals that would open a gap can be missed."]}, "run_times": {"relaxation_and_ground_state": ["The learned potential PET-OMat, first guess at the structure, which DFT may not use (14 atoms): 11 s on 4 vCPUs (Intel Xeon).", "r²SCAN+U single point, 22 runs (14 atoms): from 14 s (30 k-points, spin-polarised, light settings) to 54 s (48 k-points, spin-polarised) on 4 vCPUs (AMD EPYC), summing to 12 min.", "r²SCAN+U single point, 28 runs (spin-polarised): from 16 s (14 atoms, 160 k-points, light settings) to 2.4 min (28 atoms, 72 k-points, light settings) on 16 vCPUs (AMD EPYC), summing to 25 min.", "r²SCAN+U search for the lowest filling of the orbitals, 4 runs (14 atoms, spin-polarised, light settings): from 30 s to 7.2 min (both of those: 20 k-points) on 4 vCPUs (AMD EPYC), summing to 20 min.", "r²SCAN+U single point, 2 runs (14 atoms, spin-polarised): 86 s (75 k-points) and 99 s (48 k-points) on 4 vCPUs (AMD EPYC).", "r²SCAN+U single point (56 atoms, 36 k-points, spin-polarised, light settings): 3.2 min on 16 vCPUs (AMD EPYC).", "r²SCAN+U relaxation, 6 runs (spin-polarised): from 43 s (14 atoms, 216 k-points, 5 steps) to 3.4 min (28 atoms, 120 k-points, 8 steps) on 16 vCPUs (AMD EPYC), summing to 10 min.", "r²SCAN+U single point with band energies, 2 runs (14 atoms, 480 k-points, spin-polarised): 40 s (bands at 51 k-points) and 64 s (bands at 365 k-points) on 16 vCPUs (AMD EPYC).", "Together these used 13 vCPU-hours."]}}